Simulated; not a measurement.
{"material": "amorphous SiO₂/largely crystalline HfO₂ with an oxide layer of 75% Sr and 25% Ca", "family": "dipole layers between amorphous silica and largely crystalline hafnia", "design": {"dopant": "Sr", "codopant": "Ca", "share": 25}, "added_cations_1e14_per_cm2": {"Ca": 1.81, "Sr": 5.44}, "method": "Learned potentials made this structure. NEP89 quenched the two films, and PET-MAD relaxed them, and then, with every mass set to 25 u, melted the middle of the stack at 5000 K, held it at 3200 K for 4.5 ps, cooled it to 1400 K in 9 ps and then to 100 K, and relaxed it. r²SCAN at 500 eV (PAW, Γ point, dipole correction) then relaxed it for up to 12 steps, towards 0.12 eV/Å. Atoms tagged 0 stayed where the potentials put them, and those tagged 2 moved as one body. The undoped stacks' and crystalline oxides' values were calculated beforehand in the DFT code, with the same PAW files. A threshold shift is the vacuum step of a blank, which is the same stack with a layer of HfO₂, less this stack's.", "check_against_measurements": "This method missed its check: for six elements, differences between mean shifts were 0.32 V off, where 0.25 was allowed and predicting no change gives 0.44. That supports a large change's direction, and not its size. The other quantities are unchecked. No measured shift was compared for Ca. Measured with Sr alone, in other stacks: the most negative of five caps of unknown dose (Kirsch et al., Applied Physics Letters, 2008), whose shifts were 0.25 to 0.6 V in size (Sivasubramani et al., VLSI Symposium 2007).", "limits": "There is no silicon channel, gate metal or fixed charge, and the layer was put at the interface by hand. The potentials have no explicit long-range electrostatics. PET-MAD's energies favour large dipoles more than r²SCAN's do, so it probably exaggerates differences between layers. The slab's free faces can set its gap. The melt's height is fixed by an assumed volume for each oxide, which the added thickness mostly repeats.", "note": "This is one small glass. Its step scatters from glass to glass by 0.6 to 1.2 V, depending on the layer, so only the mean of many is a prediction. A state's shares are as the DFT code divides it among the atoms, and another division would give other shares.", "zero_of_the_shifts": "The blank only adds HfO₂ to HfO₂, which should shift nothing, yet its vacuum step lies 0.26 ± 0.05 V from that of the stack with no layer, for an unknown cause. So the zero of these shifts is unsure by about that much, and those from the blank were mostly more negative than the measured ones.", "threshold_shift_of_all_cells_V": {"mean": -1.085, "standard_error": 0.088, "cells": 127, "mean_from_the_stack_with_no_layer": -0.816}, "r2SCAN": {"vacuum_step_hafnia_less_silica_eV": -0.521, "slab_gap_eV": 4.156, "highest_filled_state_shares": {"O": 0.95, "Si": 0.01, "Hf": 0.02, "Sr": 0.01, "Ca": 0.01}, "lowest_empty_state_shares": {"O": 0.41, "Si": 0.01, "Hf": 0.58, "Sr": 0.01, "Ca": 0.0}, "threshold_shift_V": -0.477, "largest_force_left_eV_per_angstrom": 0.051, "dopants": {"Ca": {"effective_coordination_number": 5.35, "oxygen_bond_angstrom": 2.343, "share_of_its_oxygens_on_Si": 0.62, "share_of_its_oxygens_on_Hf": 0.54}, "Sr": {"effective_coordination_number": 5.73, "oxygen_bond_angstrom": 2.534, "share_of_its_oxygens_on_Si": 0.57, "share_of_its_oxygens_on_Hf": 0.6}}, "Si_O_Si_bridges": 41, "oxygens_on_one_Si": 14, "O_O_bonds": 0}, "structure_from_the_learned_potentials": {"cell_angstrom": [10.5, 10.5, 29.0], "elements": "O O Si Si Si Si O Si O O O Si O O O O O O O O Si Si Si Si O O O O O O O Si O O O O O O Si O Si O O O Si Si Si Si O O Si Si Si O O O Si O O O O O O Si Si Si O O O O O O Hf O O O Hf O Hf O O Hf Hf O Hf O O O O Hf O Hf Hf O O O O O O O O O O O O O O O O Hf O O Hf Hf O Hf O O O O Hf Hf Hf O Hf Hf Hf Hf O O O O O O Hf O O O O Hf Hf O O Hf O O Sr Ca O Sr O Sr Sr O O Ca Sr Sr O O", "tags": "0100001111100111010100100100001000100110110110111110111110110001001100001121112222212221222111221122212121111112122221121212122112112221121121211111111111111111", "positions_angstrom": [[1.488, 1.186, 7.09], [3.977, 1.476, 10.329], [5.208, 3.607, 6.434], [2.001, 6.512, 8.655], [0.108, 1.765, 7.784], [2.524, 10.424, 6.864], [9.61, 10.399, 10.15], [7.766, 1.066, 15.24], [3.004, 5.853, 12.179], [4.453, 1.93, 13.045], [9.18, 0.434, 15.947], [10.142, 4.735, 8.084], [2.964, 9.984, 8.383], [9.272, 8.012, 10.715], [4.564, 9.463, 10.313], [7.794, 2.661, 15.498], [0.076, 7.246, 5.29], [8.941, 7.719, 13.399], [6.92, 10.474, 6.302], [1.126, 0.946, 14.178], [5.449, 0.636, 6.636], [6.545, 5.991, 6.575], [4.588, 5.735, 11.669], [3.738, 6.014, 6.299], [5.057, 3.62, 8.05], [6.707, 3.982, 10.131], [7.717, 6.801, 5.82], [5.443, 2.107, 5.957], [2.614, 6.814, 5.466], [1.752, 9.341, 5.932], [2.178, 7.197, 10.074], [5.653, 4.68, 9.113], [9.348, 0.839, 7.275], [1.266, 7.563, 7.659], [5.188, 7.258, 11.757], [9.539, 5.99, 7.264], [3.376, 6.123, 7.884], [0.196, 9.498, 12.533], [8.279, 3.888, 10.521], [9.103, 8.836, 6.405], [0.892, 0.453, 12.685], [0.364, 1.932, 9.373], [10.342, 3.314, 7.304], [7.814, 0.698, 13.656], [8.988, 6.982, 14.954], [9.23, 7.217, 6.219], [3.304, 1.855, 11.868], [4.504, 8.772, 11.793], [4.547, 5.29, 10.111], [9.156, 4.514, 9.337], [9.841, 1.418, 10.507], [4.172, 0.146, 9.261], [2.167, 7.145, 11.674], [8.442, 2.231, 10.454], [8.684, 4.364, 11.974], [0.661, 6.954, 12.262], [9.953, 8.094, 12.187], [7.96, 9.428, 8.499], [10.464, 1.615, 11.982], [7.249, 9.569, 11.135], [6.523, 4.466, 6.008], [3.907, 4.44, 5.871], [3.986, 0.092, 6.116], [8.395, 9.309, 10.093], [1.427, 7.761, 6.042], [8.323, 10.082, 7.073], [5.226, 4.642, 12.625], [2.924, 8.45, 12.199], [5.176, 6.732, 6.108], [1.083, 5.178, 8.695], [6.45, 5.825, 8.226], [5.37, 0.556, 8.256], [7.438, 1.313, 19.558], [5.146, 5.134, 15.188], [7.495, 4.106, 21.887], [2.074, 9.822, 16.317], [4.048, 6.508, 19.496], [9.28, 5.163, 20.027], [7.496, 7.886, 23.266], [0.5, 6.64, 21.685], [3.995, 4.111, 21.897], [5.746, 5.222, 22.171], [3.993, 7.889, 23.272], [5.063, 8.329, 16.351], [5.746, 10.478, 22.179], [0.495, 4.11, 21.897], [9.245, 1.341, 23.659], [5.907, 2.546, 19.239], [2.244, 1.345, 23.666], [3.995, 2.641, 23.29], [5.745, 1.343, 23.657], [0.403, 6.352, 19.387], [7.574, 6.24, 19.421], [7.27, 5.415, 17.608], [2.245, 9.038, 23.703], [2.245, 3.79, 23.71], [2.518, 3.21, 12.291], [7.369, 7.023, 15.249], [9.242, 3.786, 23.708], [0.498, 9.364, 21.887], [3.988, 1.392, 21.704], [2.288, 5.681, 20.055], [2.244, 6.595, 23.65], [1.248, 7.968, 18.454], [7.494, 1.388, 21.701], [9.124, 2.444, 19.002], [4.079, 0.36, 17.924], [5.695, 5.507, 20.094], [3.922, 5.738, 17.603], [3.803, 3.945, 14.167], [6.486, 0.152, 15.756], [3.983, 6.64, 21.686], [5.618, 9.441, 17.995], [0.497, 7.888, 23.271], [5.747, 9.034, 23.698], [2.245, 10.484, 22.184], [7.495, 9.36, 21.88], [9.304, 0.162, 20.124], [3.606, 2.78, 15.763], [3.994, 9.365, 21.887], [2.345, 9.639, 18.363], [0.495, 2.641, 23.291], [4.185, 1.65, 19.546], [9.246, 6.591, 23.639], [0.206, 1.434, 19.624], [9.245, 5.221, 22.171], [2.245, 5.228, 22.175], [5.764, 6.418, 16.601], [3.883, 8.462, 19.015], [5.748, 3.787, 23.709], [0.853, 2.652, 16.661], [2.225, 0.373, 20.011], [5.743, 6.594, 23.637], [0.497, 1.393, 21.704], [7.495, 2.639, 23.287], [2.797, 2.896, 18.762], [5.665, 0.096, 20.069], [9.244, 9.031, 23.696], [2.23, 4.87, 14.983], [2.427, 3.903, 17.078], [9.247, 10.478, 22.18], [0.874, 5.252, 17.716], [7.494, 6.634, 21.683], [0.614, 0.79, 16.079], [9.488, 5.456, 14.799], [2.329, 0.533, 11.955], [1.703, 7.106, 16.12], [6.981, 9.061, 13.931], [6.25, 7.587, 18.548], [0.46, 4.327, 13.063], [5.084, 9.665, 12.97], [7.272, 4.526, 14.01], [6.445, 1.172, 11.767], [9.894, 7.884, 15.906], [7.394, 10.358, 18.216], [9.256, 9.174, 17.756], [9.184, 3.968, 17.073], [4.145, 0.364, 15.099], [9.146, 7.456, 19.076], [0.49, 0.214, 18.088]]}, "structure_after_r2SCAN": {"cell_angstrom": [10.5, 10.5, 29.0], "elements": "O O Si Si Si Si O Si O O O Si O O O O O O O O Si Si Si Si O O O O O O O Si O O O O O O Si O Si O O O Si Si Si Si O O Si Si Si O O O Si O O O O O O Si Si Si O O O O O O Hf O O O Hf O Hf O O Hf Hf O Hf O O O O Hf O Hf Hf O O O O O O O O O O O O O O O O Hf O O Hf Hf O Hf O O O O Hf Hf Hf O Hf Hf Hf Hf O O O O O O Hf O O O O Hf Hf O O Hf O O Sr Ca O Sr O Sr Sr O O Ca Sr Sr O O", "tags": "0100001111100111010100100100001000100110110110111110111110110001001100001121112222212221222111221122212121111112122221121212122112112221121121211111111111111111", "positions_angstrom": [[1.488, 1.186, 7.09], [3.992, 1.485, 10.243], [5.208, 3.607, 6.434], [2.001, 6.512, 8.655], [0.108, 1.765, 7.784], [2.524, 10.424, 6.864], [9.638, 10.321, 10.116], [7.738, 0.843, 15.112], [3.034, 5.797, 12.166], [4.358, 1.808, 12.932], [9.181, 0.181, 15.702], [10.142, 4.735, 8.084], [2.964, 9.984, 8.383], [9.336, 7.91, 10.605], [4.578, 9.451, 10.295], [7.76, 2.419, 15.447], [0.076, 7.246, 5.29], [8.924, 7.547, 13.263], [6.92, 10.474, 6.302], [1.306, 0.789, 14.02], [5.449, 0.636, 6.636], [6.545, 5.991, 6.575], [4.605, 5.674, 11.646], [3.738, 6.014, 6.299], [5.057, 3.62, 8.05], [6.695, 3.94, 10.096], [7.717, 6.801, 5.82], [5.443, 2.107, 5.957], [2.614, 6.814, 5.466], [1.752, 9.341, 5.932], [2.197, 7.181, 10.074], [5.653, 4.68, 9.113], [9.348, 0.839, 7.275], [1.266, 7.563, 7.659], [5.2, 7.204, 11.74], [9.539, 5.99, 7.264], [3.376, 6.123, 7.884], [0.186, 9.384, 12.474], [8.262, 3.8, 10.464], [9.103, 8.836, 6.405], [0.9, 0.337, 12.555], [0.355, 1.9, 9.375], [10.342, 3.314, 7.304], [7.745, 0.575, 13.51], [8.938, 6.76, 14.79], [9.23, 7.217, 6.219], [3.24, 1.788, 11.73], [4.5, 8.709, 11.753], [4.533, 5.297, 10.074], [9.142, 4.483, 9.314], [9.812, 1.345, 10.474], [4.172, 0.146, 9.261], [2.187, 7.079, 11.67], [8.408, 2.142, 10.349], [8.675, 4.218, 11.926], [0.682, 6.852, 12.229], [9.964, 7.973, 12.104], [7.96, 9.428, 8.499], [10.393, 1.512, 11.972], [7.3, 9.421, 11.13], [6.523, 4.466, 6.008], [3.907, 4.44, 5.871], [3.986, 0.092, 6.116], [8.433, 9.218, 10.065], [1.427, 7.761, 6.042], [8.323, 10.082, 7.073], [5.238, 4.51, 12.504], [2.931, 8.395, 12.195], [5.176, 6.732, 6.108], [1.083, 5.178, 8.695], [6.45, 5.825, 8.226], [5.37, 0.556, 8.256], [7.456, 0.99, 19.292], [5.125, 4.889, 15.013], [7.504, 3.753, 21.608], [2.038, 9.525, 16.063], [4.059, 6.202, 19.252], [9.281, 4.83, 19.727], [7.505, 7.534, 22.986], [0.509, 6.287, 21.405], [4.004, 3.759, 21.617], [5.755, 4.87, 21.891], [4.003, 7.537, 22.992], [5.052, 8.06, 16.105], [5.755, 10.126, 21.899], [0.504, 3.758, 21.617], [9.254, 0.988, 23.379], [5.9, 2.194, 18.963], [2.253, 0.993, 23.386], [4.004, 2.289, 23.01], [5.754, 0.99, 23.377], [0.392, 6.077, 19.169], [7.562, 5.931, 19.175], [7.279, 5.152, 17.34], [2.254, 8.685, 23.423], [2.254, 3.438, 23.43], [2.476, 3.149, 12.114], [7.318, 6.773, 15.029], [9.251, 3.433, 23.428], [0.507, 9.012, 21.607], [3.997, 1.04, 21.424], [2.29, 5.361, 19.784], [2.253, 6.243, 23.37], [1.169, 7.719, 18.229], [7.503, 1.035, 21.422], [9.127, 2.131, 18.772], [4.072, 0.061, 17.656], [5.694, 5.155, 19.82], [3.88, 5.412, 17.38], [3.777, 3.747, 14.016], [6.474, -0.095, 15.614], [3.992, 6.288, 21.406], [5.626, 9.15, 17.752], [0.506, 7.535, 22.991], [5.756, 8.681, 23.418], [2.254, 10.131, 21.904], [7.504, 9.008, 21.6], [9.347, -0.15, 19.844], [3.615, 2.586, 15.62], [4.003, 9.012, 21.607], [2.342, 9.336, 18.099], [0.504, 2.288, 23.011], [4.178, 1.321, 19.289], [9.256, 6.238, 23.359], [0.243, 1.174, 19.378], [9.254, 4.869, 21.891], [2.254, 4.875, 21.895], [5.746, 6.165, 16.398], [3.849, 8.141, 18.733], [5.757, 3.435, 23.429], [0.838, 2.405, 16.43], [2.243, 0.025, 19.764], [5.752, 6.241, 23.357], [0.506, 1.04, 21.424], [7.504, 2.286, 23.007], [2.706, 2.541, 18.573], [5.658, -0.246, 19.79], [9.253, 8.678, 23.416], [2.188, 4.635, 14.821], [2.418, 3.658, 16.92], [9.256, 10.125, 21.9], [0.86, 5.007, 17.489], [7.503, 6.282, 21.403], [0.598, 0.545, 15.867], [9.46, 5.242, 14.65], [2.247, 0.472, 11.67], [1.635, 6.848, 15.888], [6.97, 8.878, 13.781], [6.189, 7.266, 18.333], [0.424, 4.138, 12.991], [5.093, 9.618, 12.899], [7.261, 4.247, 13.936], [6.39, 1.035, 11.663], [9.83, 7.646, 15.762], [7.427, 10.008, 17.99], [9.341, 8.9, 17.654], [9.212, 3.73, 16.925], [4.103, 0.179, 14.981], [9.115, 7.168, 18.916], [0.535, -0.02, 17.84]]}, "run_times": ["melt and quench of 2 cells with the learned potential PET-MAD, 64 runs (160 atoms): 2,532 to 5,174 s each on 4 vCPUs (AMD EPYC, Intel Xeon).", "r²SCAN relaxation, 127 runs (160 atoms): 103 to 1,049 s each on 16 vCPUs (AMD EPYC, Intel Xeon).", "HSE06 single point, 4 runs (160 atoms): 415 to 643 s each on 16 vCPUs (AMD EPYC)."]}